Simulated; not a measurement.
{"title": "Electromigration barriers: the Si vacancy on CaSi(010)", "crystal": {"formula": "CaSi", "structure": "CrB type", "space group": "Cmcm (63)", "r²SCAN conventional cell's edges in Å, and its angles": [4.544, 10.696, 3.901, 90.0, 90.0, 90.0]}, "face": "An ideal cut, bare and relaxed, with no search for a reconstruction or segregation. It has Ca outermost. Of this plane's 4 ideal cuts it's the lowest in r²SCAN, at the exact composition. Of the 5 densest lattice planes that were compared, this has the lowest r²SCAN surface energy, as the mean of a cut's two sides. Those cuts are all between whole layers. A face with only part of its top layer wasn't among them, and can be lower.", "method": "Plane-wave PAW DFT, in a periodic slab of 64 atoms, 8.2 Å thick, with its lowest layers held, about 15 Å of vacuum and a dipole correction, at the perfect crystal's lattice at 0 K, with no spin–orbit coupling or zero-point energy. The learned potential PET-MAD proposed the starting structures, and gives none of the values. Structures and vibrations are r²SCAN's, without spin, with 0.25 eV of Gaussian smearing and k-points about 0.20 Å⁻¹ apart. Energies are single points on an interpolated mesh that is twice as fine, extrapolated from 0.15 eV of smearing to none, each with a search for lower electronic and magnetic states at 0.40 Å⁻¹. PBEsol and RPBE take those structures, scaled to their own volumes of the crystal. The smooth cutoff's middle is 360 eV in r²SCAN and 360 eV in the others.", "lab_check": "This method missed its lab check. The main method differed from 11 measured barriers of a metal's own adatom, on faces of Al, Cu, Ir, Rh and W, by 22% on average (9 too high), and gave no value for 1 more. Our limit for passing is 20%. Vacancies, formation energies and compounds' faces are unchecked.", "our_tests": "In r²SCAN, on pure metals, larger slabs moved 47 defects' easiest barriers on average by 5% of their mean size (0.29 eV at most, and 8 by over 10%), their formation energies by 10% (0.22 eV, and 22), and 39 activation energies by 4% (0.28 eV, and 7). Denser k-points moved barriers and activation energies by under 1% on average, and δD's prefactor by up to twofold. Compounds' faces weren't tested so. A search can miss a lower form or route. ", "about": "As this defect travels it carries 1 Si atom the other way. A migration barrier is the highest saddle of the lowest route found on which the defect advances without end, over the lowest form that has the same atoms, which needn't lie on that route. How much it carries depends on its number too, so the activation energy adds its formation energy, with atoms taken from or given to the bulk. That is an effective energy at 300 °C, with the chemical potentials that the bulk's single defects set at the exact composition. δD is its number per area in equilibrium, with its vibrations' entropy, times its diffusion coefficient and an atom's volume, on a terrace with no steps or thermal expansion. Neither δD nor the activation energy is given where it forms for under 0.15 eV in this slab, since a face with so cheap a defect wouldn't stay as it was cut. Rates are from classical harmonic transition-state theory, with the forms in equilibrium with each other, and are poor for barriers under about 0.15 eV. All methods use r²SCAN's vibrations of all the free atoms, in which any mode under 0.7 THz counts as that, but for a saddle's unstable one. Diffusion is that of a walk on the listed hops. A hop with no prefactor of its own takes that of r²SCAN's limiting one, and a form with no vibrations of its own takes the entropy of r²SCAN's lowest. The walk's count of parallel paths can be threefold off. The temperatures stand for a working chip, an accelerated test and the hottest step in making its wiring, at zero pressure. The current's force isn't calculated here. Lengths are in Å, volumes in Å³, charges in e and moments in μB. Bader charges are rough, and are left out where the program found their basins unstable.", "search": {"about": "The potential tried hops of near atoms of either element into an empty site, and of two in a chain where one alone fell back. The defect had to stay within about 5 Å across, with at most three further misplaced atoms or empty sites, and no deeper than 1.6 Å. That width left out its displaced neighbours. A second search, from another seed, went on from the first. It sought no saddle over 7 eV. r²SCAN screened the likely hops by single points, and refined the lowest routes by climbing-image elastic bands.", "on the potential": {"forms": 4, "elastic bands": 16}, "in r²SCAN": {"single points": 6, "relaxations": 2, "elastic bands": 3}}, "supercell": [[7.802, -9.0873, 0.0], [7.802, 9.0873, 0.0], [0.0, 0.0, 23.0]], "top layers of the clean face, in r²SCAN": {"Si": {"mean Bader charge": -1.31}, "Ca": {"mean Bader charge": 1.35}}, "forms, with energies over each method's lowest": [{"form": 1, "energy, eV": {"r²SCAN": 0.0, "PBEsol": 0.0, "RPBE": 0.0}, "in r²SCAN": {"parts": [{"part": "Si vacancy", "site's depth under the top": 0.7, "neighbours": {"Si": "2 at 2.50", "Ca": "4 at 3.05, 2 at 3.09"}, "neighbours in the perfect cell": {"Si": "2 at 2.45", "Ca": "4 at 3.07, 2 at 3.19"}, "neighbours' mean Bader charges": {"Si": -1.85, "Ca": 1.28}}], "structure": {"elements, in order": "Si8Ca8Si23Ca24", "positions": [[0.9752, 0.0, 7.2458], [4.8762, -4.5436, 7.2458], [4.8762, 0.0, 7.2458], [4.8762, 4.5436, 7.2458], [8.7772, -4.5436, 7.2458], [8.7772, 0.0, 7.2458], [8.7772, 4.5436, 7.2458], [12.6782, 0.0, 7.2458], [2.9257, 2.2718, 6.5], [6.8267, -2.2718, 6.5], [6.8267, 2.2718, 6.5], [6.8267, 6.8154, 6.5], [10.7277, -2.2718, 6.5], [10.7277, 2.2718, 6.5], [2.9257, -2.2718, 6.5], [6.8267, -6.8154, 6.5], [2.9257, 0.005, 8.7093], [8.7109, -6.8153, 12.5948], [6.8218, -4.5418, 8.6972], [4.8719, -2.2596, 12.5886], [6.8272, -2.2713, 14.0699], [6.8317, -0.0015, 8.697], [4.9434, 2.2714, 12.5927], [6.8973, 2.2717, 14.0217], [6.8317, 4.5457, 8.6971], [12.6736, -2.2836, 12.5892], [6.8272, 6.8155, 14.0711], [10.7277, -4.5483, 8.7095], [8.7823, -2.2833, 12.5883], [10.7274, -2.3497, 14.0832], [10.7277, -0.0037, 8.7053], [8.8317, 2.2719, 12.5934], [10.7279, 2.2719, 14.0776], [10.7277, 4.5478, 8.7053], [8.7822, 6.8268, 12.5885], [2.926, -2.1932, 14.0831], [14.6238, -0.0016, 8.6974], [12.6248, 2.2719, 12.5943], [6.7562, -6.815, 14.0238], [8.7573, -6.8152, 9.4707], [2.926, 0.0977, 11.8701], [0.9202, 0.0785, 14.7509], [4.8732, -2.2624, 9.4546], [6.8219, -4.5719, 11.8323], [4.8667, -4.5349, 14.7388], [4.8964, 2.2721, 9.4706], [6.8322, 0.0283, 11.8313], [4.9316, 0.0775, 14.7535], [12.6752, -2.2806, 9.4546], [6.832, 4.5151, 11.8317], [4.9317, 4.4657, 14.7522], [8.7802, -2.2807, 9.4545], [10.7274, -4.6413, 11.8706], [8.7218, -4.6201, 14.7538], [8.7747, 2.2721, 9.4492], [10.7282, -0.0139, 11.8262], [8.7868, -0.0075, 14.739], [8.7802, 6.8248, 9.4548], [10.7279, 4.5577, 11.8259], [8.7875, 4.5511, 14.7392], [12.6804, 2.2721, 9.4491], [14.6236, 0.0286, 11.8327], [12.668, -0.0078, 14.74]]}}}, {"form": 2, "energy, eV": {"r²SCAN": 3.22, "PBEsol": 2.94, "RPBE": 2.76}, "in r²SCAN": {"parts": [{"part": "Si vacancy", "site's depth under the top": 0.7}, {"part": "Si vacancy", "site's depth under the top": 0.7}, {"part": "Si adatom", "height over the top": -0.68, "straight beneath": "no atom", "neighbours": {"Si": "2 at 2.49", "Ca": "1 at 2.68, 1 at 2.71, 1 at 2.91"}}], "dumbbell": "Si and Ca share Ca's site, 2.68 Å apart.", "the parts' distances from each other": [4.54, 2.48, 2.47], "other atoms far off any site, with that distance": [["Ca", 1.52]]}}], "hops, with energies likewise": [{"hop": 1, "from form": 1, "to form": 1, "moves": ["Si goes 4.04 Å, from Si's site to Si's site", "Ca swings aside and back"], "saddle, eV": {"r²SCAN": 2.06, "PBEsol": 2.05, "RPBE": 1.83}, "r²SCAN Vineyard prefactor from form 1, THz": 26.0}, {"hop": 2, "from form": 1, "to form": 2, "moves": ["Si goes 2.4 Å, from Si's site to off the sites", "Ca goes 1.46 Å, from Ca's site to off the sites"], "saddle, eV": {"r²SCAN": 3.22, "PBEsol": 3.0, "RPBE": 2.83}, "r²SCAN Vineyard prefactor from form 1, THz": 360.0}], "directions": {"along [001]": {"the hops in one period of r²SCAN's route, each in some orientation and sense": [1], "limiting hop": {"r²SCAN": 1, "PBEsol": 1, "RPBE": 1}, "migration barrier, eV": {"r²SCAN": 2.06, "PBEsol": 2.05, "RPBE": 1.83, "spread": "0.23 eV, or 12% of their mean size"}, "activation energy, with its formation, eV": {"r²SCAN": 3.11, "PBEsol": 3.42, "RPBE": 2.85, "spread": "0.58 eV, or 18% of their mean size"}, "rates": {"r²SCAN unstable mode, i THz": 2.6, "r²SCAN Vineyard prefactor from form 1, in the fixed cell, THz": 26.0, "log10 of the passages over one such saddle each way, per second, over the number of defects in the lowest form": {"100 °C": {"r²SCAN": -14.4, "PBEsol": -14.2, "RPBE": -11.3, "spread": 3.1}, "300 °C": {"r²SCAN": -4.7, "PBEsol": -4.6, "RPBE": -2.7, "spread": 2.0}, "400 °C": {"r²SCAN": -2.0, "PBEsol": -1.9, "RPBE": -0.3, "spread": 1.7}}}, "log10 of the defect's own diffusion coefficient at 300 °C, in cm²/s": {"r²SCAN": -19.5, "PBEsol": -19.4, "RPBE": -17.5}, "log10 of δD, in cm³/s": {"100 °C": {"r²SCAN": -50.7, "PBEsol": -55.0, "RPBE": -47.2, "spread": 7.8}, "300 °C": {"r²SCAN": -36.1, "PBEsol": -38.8, "RPBE": -33.8, "spread": 5.0}, "400 °C": {"r²SCAN": -32.0, "PBEsol": -34.4, "RPBE": -30.1, "spread": 4.3}}, "limiting saddle, in r²SCAN": {"moving atoms": [{"element": "Si", "off the straight line": 0.73, "neighbours": {"Si": "1 at 2.32", "Ca": "1 at 2.76, 1 at 2.88"}, "Bader charge": -1.63}, {"element": "Ca", "off the straight line": 1.2, "neighbours": {"Si": "1 at 2.76, 2 at 2.89, 1 at 3.24"}, "Bader charge": 1.28}], "structure": {"elements, in order": "Si8Ca8Si23Ca24", "positions": [[0.9752, 0.0, 7.2458], [4.8762, -4.5436, 7.2458], [4.8762, 0.0, 7.2458], [4.8762, 4.5436, 7.2458], [8.7772, -4.5436, 7.2458], [8.7772, 0.0, 7.2458], [8.7772, 4.5436, 7.2458], [12.6782, 0.0, 7.2458], [2.9257, 2.2718, 6.5], [6.8267, -2.2718, 6.5], [6.8267, 2.2718, 6.5], [6.8267, 6.8154, 6.5], [10.7277, -2.2718, 6.5], [10.7277, 2.2718, 6.5], [2.9257, -2.2718, 6.5], [6.8267, -6.8154, 6.5], [2.9319, -0.0045, 8.7105], [8.7638, -6.824, 12.6033], [6.8234, -4.5451, 8.7019], [4.8763, -2.3709, 12.6367], [6.8522, -2.4149, 14.0831], [6.8206, -0.0045, 8.7105], [4.8762, 2.5048, 12.2992], [4.8762, 1.6941, 14.4734], [6.8368, 4.5558, 8.6822], [12.6782, -2.2315, 12.5824], [6.8479, 6.7535, 14.0665], [10.7176, -4.5314, 8.6822], [8.7512, -2.2705, 12.5882], [10.7065, -2.3338, 14.0666], [10.7258, 0.0014, 8.6955], [8.7907, 2.2633, 12.6034], [10.7352, 2.1956, 14.0414], [10.7311, 4.5422, 8.7019], [8.8033, 6.8168, 12.5882], [2.9003, -2.4149, 14.0832], [14.6306, 0.0014, 8.6955], [12.6782, 2.2016, 12.6476], [6.8193, -6.8917, 14.0413], [8.8051, -6.8373, 9.492], [3.0802, 0.1527, 12.0743], [1.0549, 0.0574, 14.7258], [4.8762, -2.256, 9.4967], [6.8341, -4.6392, 11.834], [4.8763, -4.7012, 14.7404], [4.8762, 2.2778, 9.4448], [6.6722, 0.1528, 12.0743], [4.8763, -0.863, 15.5042], [12.6782, -2.2729, 9.4546], [6.8853, 4.5366, 11.7862], [4.8762, 4.5617, 14.7341], [8.7501, -2.254, 9.4615], [10.6691, -4.5507, 11.7862], [8.7694, -4.6822, 14.7191], [8.7493, 2.2499, 9.492], [10.6806, 0.0133, 11.8416], [8.6976, 0.0573, 14.7258], [8.8044, 6.8333, 9.4615], [10.7204, 4.448, 11.834], [8.7851, 4.4051, 14.7191], [12.6782, 2.2577, 9.4529], [14.6758, 0.0133, 11.8416], [12.6782, -0.0428, 14.7564]]}}}, "across [001]": {"the hops in one period of r²SCAN's route, each in some orientation and sense": [2, 2], "limiting hop": {"r²SCAN": 2, "PBEsol": 2, "RPBE": 2}, "migration barrier, eV": {"r²SCAN": 3.22, "PBEsol": 3.0, "RPBE": 2.83, "spread": "0.39 eV, or 13% of their mean size"}, "activation energy, with its formation, eV": {"r²SCAN": 4.27, "PBEsol": 4.38, "RPBE": 3.85, "spread": "0.53 eV, or 13% of their mean size"}, "rates": {"r²SCAN unstable mode, i THz": 3.6, "r²SCAN Vineyard prefactor from form 1, in the fixed cell, THz": 360.0, "log10 of the passages over one such saddle each way, per second, over the number of defects in the lowest form": {"100 °C": {"r²SCAN": -29.0, "PBEsol": -26.0, "RPBE": -23.7, "spread": 5.3}, "300 °C": {"r²SCAN": -13.8, "PBEsol": -11.8, "RPBE": -10.3, "spread": 3.5}, "400 °C": {"r²SCAN": -9.6, "PBEsol": -7.9, "RPBE": -6.6, "spread": 3.0}}}, "log10 of the defect's own diffusion coefficient at 300 °C, in cm²/s": {"r²SCAN": -28.5, "PBEsol": -26.5, "RPBE": -25.0}, "log10 of δD, in cm³/s": {"100 °C": {"r²SCAN": -65.2, "PBEsol": -66.6, "RPBE": -59.5, "spread": 7.1}, "300 °C": {"r²SCAN": -45.1, "PBEsol": -46.0, "RPBE": -41.4, "spread": 4.6}, "400 °C": {"r²SCAN": -39.5, "PBEsol": -40.2, "RPBE": -36.3, "spread": 3.9}}, "limiting saddle, in r²SCAN": {"moving atoms": [{"element": "Si", "off the straight line": 0.2, "neighbours": {"Si": "1 at 2.38, 1 at 2.91", "Ca": "2 at 2.74, 1 at 2.91"}, "Bader charge": -1.07}, {"element": "Ca", "off the straight line": 0.39, "neighbours": {"Si": "1 at 2.73, 1 at 2.92, 1 at 3.26, 1 at 3.30", "Ca": "1 at 3.48"}, "Bader charge": 1.14, "moment": -0.2}], "structure": {"elements, in order": "Si8Ca8Si23Ca24", "positions": [[0.9752, 0.0, 7.2458], [4.8762, -4.5436, 7.2458], [4.8762, 0.0, 7.2458], [4.8762, 4.5436, 7.2458], [8.7772, -4.5436, 7.2458], [8.7772, 0.0, 7.2458], [8.7772, 4.5436, 7.2458], [12.6782, 0.0, 7.2458], [2.9257, 2.2718, 6.5], [6.8267, -2.2718, 6.5], [6.8267, 2.2718, 6.5], [6.8267, 6.8154, 6.5], [10.7277, -2.2718, 6.5], [10.7277, 2.2718, 6.5], [2.9257, -2.2718, 6.5], [6.8267, -6.8154, 6.5], [2.9121, 0.0104, 8.724], [8.8753, -6.554, 13.1749], [6.8253, -4.5481, 8.727], [4.7871, -2.2596, 12.625], [6.694, -2.3743, 14.1324], [6.8365, -0.0207, 8.6978], [4.9511, 2.2212, 12.5205], [6.8348, 2.2272, 14.0082], [6.8352, 4.5445, 8.6885], [12.7237, -2.2304, 12.5032], [6.7969, 6.7743, 14.0043], [10.7273, -4.5471, 8.6703], [8.7278, -2.2941, 12.7421], [9.7934, -3.9476, 14.0842], [10.7197, -0.0061, 8.706], [8.7772, 2.2467, 12.5852], [10.6592, 2.1755, 14.0746], [10.718, 4.5487, 8.7005], [8.7642, 6.8798, 12.6019], [2.8622, -2.2121, 14.0894], [14.6393, 0.0229, 8.7034], [12.5715, 2.2844, 12.5896], [6.6485, -6.8883, 14.1122], [8.7641, -6.7939, 9.4653], [2.8791, 0.1455, 11.9278], [0.817, -0.0361, 14.863], [4.8659, -2.2741, 9.4784], [6.8815, -4.5656, 12.0218], [4.6539, -4.5671, 14.7254], [4.9194, 2.2414, 9.4449], [6.8235, -0.0713, 11.8561], [4.8764, 0.0275, 14.7344], [12.7073, -2.2542, 9.4535], [6.8285, 4.5398, 11.8015], [4.7862, 4.4899, 14.5838], [8.7635, -2.2977, 9.4697], [10.8634, -4.6114, 11.6527], [7.9358, -4.9172, 15.8375], [8.7668, 2.2551, 9.4561], [10.7049, -0.0688, 11.8448], [8.6619, -0.0503, 14.7899], [8.7618, 6.8425, 9.4691], [10.6818, 4.5612, 11.8072], [8.7015, 4.528, 14.7254], [12.6634, 2.2768, 9.4624], [14.6122, 0.0502, 11.8651], [12.6621, -0.0756, 14.7107]]}}}}, "for reference, copper's vacancy on (111), calculated alike": {"migration barrier, eV": {"r²SCAN": 0.74, "PBEsol": 0.75, "RPBE": 0.63}, "activation energy, with its formation, eV": {"r²SCAN": 1.61, "PBEsol": 1.68, "RPBE": 1.35}}, "doubts": ["Some of these results are doubtful; see the notes after them."], "notes_on_the_results": {"doubts": ["The search found other magnetic states, lower by up to 0.11 eV in r²SCAN, 0.03 eV in PBEsol and 0.05 eV in RPBE. Their energies are used, but their structures weren't relaxed again. r²SCAN tends to overstate metals' magnetism.", "Among the single defects, which set the chemical potentials: The search found other magnetic states, lower by up to 0.09 eV in r²SCAN. Their energies are used, but their structures weren't relaxed again. r²SCAN tends to overstate metals' magnetism."]}, "run_times": ["r²SCAN relaxation of the crystal, and its stresses in each functional, in the DFT code (4 atoms): 93 s on 16 vCPUs (AMD EPYC).", "r²SCAN relaxation of the clean face in the DFT code (8 atoms): 8 s on 16 vCPUs (Intel Xeon).", "r²SCAN relaxation, 3 runs (63 to 64 atoms): 9 to 11 s each on one H100.", "r²SCAN single point, with a search for lower electronic states, in the DFT code (64 atoms): 18 s on one H100.", "PBEsol single point, with a search for lower electronic states, in the DFT code (64 atoms): 17 s on one H100.", "RPBE single point, with a search for lower electronic states, in the DFT code (64 atoms): 10 s on one H100.", "r²SCAN vibrations in the DFT code (64 atoms): 27 s on one H100.", "search for forms and paths on a learned potential, 2 runs (63 atoms): 189 to 397 s each on 16 vCPUs (AMD EPYC, Intel Xeon).", "r²SCAN single points on proposed structures in the DFT code (63 atoms): 13 s on one H100.", "r²SCAN climbing-image elastic band in the DFT code, 2 runs (63 atoms): 261 to 351 s each on 16 vCPUs (AMD EPYC).", "r²SCAN climbing-image elastic band in the DFT code (63 atoms): 33 s on one H100.", "r²SCAN single point, with a search for lower electronic states, in the DFT code, 4 runs (63 atoms): 147 to 2,289 s each on 16 vCPUs (AMD EPYC, Intel Xeon).", "PBEsol single point, with a search for lower electronic states, in the DFT code, 4 runs (63 atoms): 109 to 318 s each on 16 vCPUs (AMD EPYC, Intel Xeon).", "RPBE single point, with a search for lower electronic states, in the DFT code, 4 runs (63 atoms): 104 to 400 s each on 16 vCPUs (AMD EPYC, Intel Xeon).", "r²SCAN vibrations, for some of the atoms, in the DFT code, 7 runs (63 atoms): 43 to 93 s each on one H100."]}